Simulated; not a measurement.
{"formula": "Cu2MgO4", "space_group": "I4_1/a", "property": "large polarons", "method": {"name": "r²SCAN, by Fröhlich's model and Feynman's solution of it, from the band masses, the Born charges and the vibrations at Γ", "program": "dft", "known_error": "In our tests on six simple semiconductors and halides, the electrons' coupling lay within 20% of the value that follows from measurements in five (listed by Devreese, arXiv:cond-mat/0004497) and was half of it in CuCl (whose measured phonon we took from memory), and holes, edges of d or f bands and compounds of Pb, Bi or Po weren't tested."}, "notes": ["Masses are in electron masses, at the polar phonons' energy from each band edge, and α is the Fröhlich coupling. The model leaves out short-range forces, which can trap a carrier whatever its α.", "Here k is in the reciprocal vectors of the cell that is given.", "The remaining notes are on the crystal's structure and ground state.", "In our tests on oxides and fluorides of Cu or Ag that is beyond divalent, the gap in r²SCAN was typically 45 to 65% narrower than HSE06's, which may itself be too wide."], "caution": "Some of these results are doubtful; see the notes after them.", "values": {"electron_frohlich_coupling": 1.28, "electron_polaron_binding_meV": 50, "electron_polaron_mass_m_e": 2.5, "hole_frohlich_coupling": 1.61, "hole_polaron_binding_meV": 66, "hole_polaron_mass_m_e": 5.7, "mean_longitudinal_polar_phonon_meV": 40}, "structure": {"origin_choice": 2, "cell": {"a": 5.368, "c": 9.313}, "sites": [["Cu", "8c", 0, 0, 0], ["Mg", "4b", 0, 0.25, 0.625], ["O", "16f", 0.1569, 0.0468, 0.8272]], "relaxed_in": "r²SCAN", "starting_structure": "a calculated one from the Alexandria database"}, "ground_state": {"method": "r²SCAN", "program": "dft", "energy_above_hull_meV_per_atom": 12, "magnetic_order": "none"}, "notes_on_the_results": {"notes": ["ε∞ is 9.08 and ε₀ is 15.5, and 1/ε∞ − 1/ε₀, as a mean over directions, is 0.0445. The longitudinal polar modes that screen most lie between 18 and 88 meV. One mean stands for them only roughly.", "Electrons, at Γ: the conductivity mass is 1.9, and α uses ⟨√m⟩² = 2.1. Summed over the polar modes, α is 1.28, and with a mean phonon of 38 meV the length √(ħ/2mω) is 6.8 Å. The polaron is bound by 49.8 meV, and its mass is 2.5. By direction and band, the masses run from about 1.5 to 4.9 or more, so one mass stands for them only roughly.", "Holes, at a point near k = (0.16, 0.48, 0): the conductivity mass is 4.1, and α uses ⟨√m⟩² = 3.6. Summed over the polar modes, α is 1.61, and with a mean phonon of 40 meV the length √(ħ/2mω) is 5.2 Å. The polaron is bound by 66.4 meV, and its mass is 5.7. With the band's anisotropy, the coupling adds to the polaron's mass, to first order, as α = 1.80 would in a round band. By direction and band, the masses run from about 2.4 to 7.8 or more, so one mass stands for them only roughly. So heavy a carrier, with so short a length, may really be a small polaron, which this model doesn't describe.", "Each band within 0.12 eV of an edge is calculated out to 0.4 Å⁻¹ from it, and interpolated smoothly between the calculated directions. The conductivity mass is from the carriers' mean squared speed in those bands, by Boltzmann's weights. Their kT is set to two fifths of the phonons' energy, so that a parabolic band's current would be carried at that energy.", "For the coupling and the range of masses, a band is taken as a parabola in each direction, which understates α and the polaron's mass where it flattens further out. Where it doesn't reach the phonons' energy, the parabola is fitted where it comes nearest to that, and is rough. In the coupling, a split-off band counts by its Boltzmann factor at 300 K, or is left out if it's over 0.04 eV away and flat in some direction. A polaron's mass is the conductivity mass times the factor that Feynman's whole solution gives for the ellipsoid that best fits its band.", "With so narrow a calculated gap, ε∞ and a light band's mass can be far off, and the polarons' values with them."]}, "run_times": {"this_property": ["r²SCAN DFPT Γ-point phonons, permittivity and Born charges with their ground state (14 atoms, 6×6×6 k-mesh, further k-points of its own for the field's response): 47 s on 16 vCPUs (AMD EPYC).", "r²SCAN single point with band energies (14 atoms, 6×6×6 k-mesh, bands at 49 k-points): 16 s on 4 vCPUs (AMD EPYC).", "r²SCAN single point with band energies (14 atoms, 6×6×6 k-mesh, bands at 197 k-points): 10 s on 16 vCPUs (AMD EPYC).", "Together these used 16 vCPU-minutes."]}}